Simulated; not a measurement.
{"series": "Crystals in P6_3/m with 2+6 B, 6 Ir and 2 X in the primitive cell: Hall coefficients", "what_changes": "the element X, and at times its site or the structure's type", "about": "These values are gathered from the members' own records, and the series may have further members that aren't given here. A pair of members is compared in the methods that have both. The methods disagree on it if two put it in opposite orders, each by more than any stated margin, and it's otherwise too close to tell if one is within that margin. Signs are counted likewise. A percentage is null where the mean size is within the margin. Agreement between methods doesn't show that they're right.", "quantities": [{"quantity": "the mean weak-field Hall coefficient at 295 K, for equal mean free paths, in 1e-10 m³/C", "methods_and_checks": ["Plane-wave PAW DFT, on perfect crystals at zero pressure, some of which may really be disordered, or stable only at another pressure or temperature. The main method is r²SCAN. Every method takes the main one's 0 K lattice. The transport is semiclassical, and the scattering isn't calculated: all states are assumed to have equal paths. The mean is a third of the Hall tensor's trace, and is negative for electrons. Our Hall coefficients missed their lab check, which was fixed beforehand for equal paths. In 15 nonmagnetic compounds at room temperature, two of them silicides and none an aluminide, the main method's differed from the measured ones by a median 59%, with one sign wrong, and 5 of 14 elements' signs were wrong too. For equal times the compounds' differed by 57%, with no sign wrong. With the phonons' own scattering they differed by 39%, with no sign wrong, in the 14 that gave a value. Most of the measurements are of films or were read off figures, and three doubtful ones were left out. Other studies of three of our worst misses, which we looked for only afterwards, differ from those used by up to tenfold and lie nearer to ours, so these figures may overstate our errors up to twofold."], "members": [{"member": "ScIr3B4 (P6_3/m)", "r²SCAN": 23.5, "PBEsol": 22.9, "LAK": 26.8, "HSE06": 31.6, "r²SCAN with spin–orbit coupling": 27.6}, {"member": "ZrIr3B4 (P6_3/m)", "note": "In HSE06 the program warned of a possible lower state, with a gap or unpaired spins, though true metals can get that warning too. None was searched for. In r²SCAN its ρλ differs 2.5-fold between directions, so a polycrystal's Hall coefficient can lie far from this mean.", "r²SCAN": -2.5, "PBEsol": -1.21, "LAK": -2.19, "HSE06": -0.312, "r²SCAN with spin–orbit coupling": -3.81}, {"member": "HfIr3B4 (P6_3/m)", "note": "In HSE06 the program warned of a possible lower state, with a gap or unpaired spins, though true metals can get that warning too. None was searched for. In r²SCAN its ρλ differs 2.5-fold between directions, so a polycrystal's Hall coefficient can lie far from this mean.", "r²SCAN": -4.54, "PBEsol": -3.87, "LAK": -4.46, "HSE06": -3.69, "r²SCAN with spin–orbit coupling": -5.54}], "agreement": {"margin": 0.05, "all methods": {"on_each_member's_sign": {"agree": 3, "disagree": 0}, "on_each_pair's_order": {"agree": 3, "disagree": 0}}, "PBEsol against r²SCAN": {"on_each_member's_sign": {"agree": 3, "disagree": 0}, "on_each_pair's_order": {"agree": 3, "disagree": 0}, "mean_difference": 0.453, "mean_absolute_difference_as_percent_of_the_mean_size": 8.4, "mean_absolute_difference_in_changes_between_members_as_percent_of_their_mean_size": 6.7}, "LAK against r²SCAN": {"on_each_member's_sign": {"agree": 3, "disagree": 0}, "on_each_pair's_order": {"agree": 3, "disagree": 0}, "mean_difference": 1.23, "mean_absolute_difference_as_percent_of_the_mean_size": 12.1, "mean_absolute_difference_in_changes_between_members_as_percent_of_their_mean_size": 11.5}, "HSE06 against r²SCAN": {"on_each_member's_sign": {"agree": 3, "disagree": 0}, "on_each_pair's_order": {"agree": 3, "disagree": 0}, "mean_difference": 3.71, "mean_absolute_difference_as_percent_of_the_mean_size": 36.5, "mean_absolute_difference_in_changes_between_members_as_percent_of_their_mean_size": 25.9}, "r²SCAN with spin–orbit coupling against r²SCAN": {"on_each_member's_sign": {"agree": 3, "disagree": 0}, "on_each_pair's_order": {"agree": 3, "disagree": 0}, "mean_difference": 0.597, "mean_absolute_difference_as_percent_of_the_mean_size": 21.0, "mean_absolute_difference_in_changes_between_members_as_percent_of_their_mean_size": 19.3}}}, {"quantity": "the mean weak-field Hall coefficient at 295 K, for equal relaxation times, in 1e-10 m³/C", "methods_and_checks": ["Plane-wave PAW DFT, on perfect crystals at zero pressure, some of which may really be disordered, or stable only at another pressure or temperature. The main method is r²SCAN. Every method takes the main one's 0 K lattice. The transport is semiclassical, and the scattering isn't calculated: all states are assumed to have equal times. The mean is a third of the Hall tensor's trace, and is negative for electrons. Our Hall coefficients missed their lab check, which was fixed beforehand for equal paths. In 15 nonmagnetic compounds at room temperature, two of them silicides and none an aluminide, the main method's differed from the measured ones by a median 59%, with one sign wrong, and 5 of 14 elements' signs were wrong too. For equal times the compounds' differed by 57%, with no sign wrong. With the phonons' own scattering they differed by 39%, with no sign wrong, in the 14 that gave a value. Most of the measurements are of films or were read off figures, and three doubtful ones were left out. Other studies of three of our worst misses, which we looked for only afterwards, differ from those used by up to tenfold and lie nearer to ours, so these figures may overstate our errors up to twofold."], "members": [{"member": "ScIr3B4 (P6_3/m)", "r²SCAN": 38.5, "PBEsol": 36.9, "LAK": 41.3, "HSE06": 42.6, "r²SCAN with spin–orbit coupling": 36.7}, {"member": "ZrIr3B4 (P6_3/m)", "note": "In HSE06 the program warned of a possible lower state, with a gap or unpaired spins, though true metals can get that warning too. None was searched for. In r²SCAN its ρλ differs 2.5-fold between directions, so a polycrystal's Hall coefficient can lie far from this mean.", "r²SCAN": -1.14, "PBEsol": -0.509, "LAK": -1.24, "HSE06": -0.275, "r²SCAN with spin–orbit coupling": -1.43}, {"member": "HfIr3B4 (P6_3/m)", "note": "In HSE06 the program warned of a possible lower state, with a gap or unpaired spins, though true metals can get that warning too. None was searched for. In r²SCAN its ρλ differs 2.5-fold between directions, so a polycrystal's Hall coefficient can lie far from this mean.", "r²SCAN": -3.38, "PBEsol": -2.43, "LAK": -4.15, "HSE06": -3.73, "r²SCAN with spin–orbit coupling": -3.66}], "agreement": {"margin": 0.05, "all methods": {"on_each_member's_sign": {"agree": 3, "disagree": 0}, "on_each_pair's_order": {"agree": 3, "disagree": 0}}, "PBEsol against r²SCAN": {"on_each_member's_sign": {"agree": 3, "disagree": 0}, "on_each_pair's_order": {"agree": 3, "disagree": 0}, "mean_difference": -0.00633, "mean_absolute_difference_as_percent_of_the_mean_size": 7.4, "mean_absolute_difference_in_changes_between_members_as_percent_of_their_mean_size": 6.1}, "LAK against r²SCAN": {"on_each_member's_sign": {"agree": 3, "disagree": 0}, "on_each_pair's_order": {"agree": 3, "disagree": 0}, "mean_difference": 0.643, "mean_absolute_difference_as_percent_of_the_mean_size": 8.5, "mean_absolute_difference_in_changes_between_members_as_percent_of_their_mean_size": 8.5}, "HSE06 against r²SCAN": {"on_each_member's_sign": {"agree": 3, "disagree": 0}, "on_each_pair's_order": {"agree": 3, "disagree": 0}, "mean_difference": 1.54, "mean_absolute_difference_as_percent_of_the_mean_size": 12.4, "mean_absolute_difference_in_changes_between_members_as_percent_of_their_mean_size": 10.6}, "r²SCAN with spin–orbit coupling against r²SCAN": {"on_each_member's_sign": {"agree": 3, "disagree": 0}, "on_each_pair's_order": {"agree": 3, "disagree": 0}, "mean_difference": -0.79, "mean_absolute_difference_as_percent_of_the_mean_size": 5.5, "mean_absolute_difference_in_changes_between_members_as_percent_of_their_mean_size": 3.6}}}, {"quantity": "the transverse magnetoresistance at 295 K, in 10 T and for a path of 10 nm, in %", "methods_and_checks": ["Plane-wave PAW DFT, on perfect crystals at zero pressure, some of which may really be disordered, or stable only at another pressure or temperature. The main method is r²SCAN. Every method takes the main one's 0 K lattice. The transport is semiclassical, and the scattering isn't calculated: all states are assumed to have equal paths. It's a mean over three axes at right angles, and has no lab check."], "members": [{"member": "ScIr3B4 (P6_3/m)", "r²SCAN": 2.9, "PBEsol": 2.8, "LAK": 3.1, "HSE06": 3.2, "r²SCAN with spin–orbit coupling": 2.7}, {"member": "ZrIr3B4 (P6_3/m)", "note": "In HSE06 the program warned of a possible lower state, with a gap or unpaired spins, though true metals can get that warning too. None was searched for.", "r²SCAN": 0.81, "PBEsol": 0.82, "LAK": 0.85, "HSE06": 0.8, "r²SCAN with spin–orbit coupling": 0.87}, {"member": "HfIr3B4 (P6_3/m)", "note": "In HSE06 the program warned of a possible lower state, with a gap or unpaired spins, though true metals can get that warning too. None was searched for.", "r²SCAN": 0.74, "PBEsol": 0.77, "LAK": 0.81, "HSE06": 0.85, "r²SCAN with spin–orbit coupling": 0.87}], "agreement": {"margin": 0.01, "all methods": {"on_each_member's_sign": {"agree": 3, "disagree": 0}, "on_each_pair's_order": {"agree": 2, "disagree": 1}}, "PBEsol against r²SCAN": {"on_each_member's_sign": {"agree": 3, "disagree": 0}, "on_each_pair's_order": {"agree": 3, "disagree": 0}, "mean_difference": -0.02, "mean_absolute_difference_as_percent_of_the_mean_size": 3.1, "mean_absolute_difference_in_changes_between_members_as_percent_of_their_mean_size": 6.0}, "LAK against r²SCAN": {"on_each_member's_sign": {"agree": 3, "disagree": 0}, "on_each_pair's_order": {"agree": 3, "disagree": 0}, "mean_difference": 0.103, "mean_absolute_difference_as_percent_of_the_mean_size": 7.0, "mean_absolute_difference_in_changes_between_members_as_percent_of_their_mean_size": 7.4}, "HSE06 against r²SCAN": {"on_each_member's_sign": {"agree": 3, "disagree": 0}, "on_each_pair's_order": {"agree": 2, "disagree": 1}, "mean_difference": 0.133, "mean_absolute_difference_as_percent_of_the_mean_size": 9.4, "mean_absolute_difference_in_changes_between_members_as_percent_of_their_mean_size": 14.4}, "r²SCAN with spin–orbit coupling against r²SCAN": {"on_each_member's_sign": {"agree": 3, "disagree": 0}, "on_each_pair's_order": {"agree": 2, "disagree": 0, "too_close_to_tell": 1}, "mean_difference": -0.00333, "mean_absolute_difference_as_percent_of_the_mean_size": 8.8, "mean_absolute_difference_in_changes_between_members_as_percent_of_their_mean_size": 15.3}}}]}